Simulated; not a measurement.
{"material": "Pt(001) on LaAlO₃(10−10) (rhombohedral perovskite structure)", "family": "metal films on oxides and halides", "design": {"metal": "Pt(001)", "substrate": "LaAlO3(10-10)"}, "interface": "Pt(001) on LaAlO₃(10−10) (rhombohedral perovskite structure)", "metal_structure": "fcc", "model": "A clean film on a clean face, at 0 K. It is strained to a common cell with at least six of its atoms to a layer, and never to a smaller one or a multiple of that, even where the two lattices match, so it usually meets the face at many different sites. The work of adhesion is the work to part them, or twice the metal's surface energy if that is less. The contact angle follows from it by the Young–Dupré equation.", "method": "r²SCAN+rVV10 with PAW at 450 eV, in the DFT code. The learned potential PET-MAD searched for the face's reconstruction and the film's placing, and DFT relaxed the lowest that it found, with the ceramic's lower half held and the film's outer layers rigid. There is no dipole correction. Each material's crystal and surface energy, and an insulator's band edges, were calculated once beforehand, and aren't among this design's timed runs.", "check_against_measurements": {"summary": "The work of adhesion was compared with published wetting, mostly read at second hand (Harding 1970, Ogino 1973, Li 1992, Gladkikh 2015, and others). Nearly all is of liquid drops, whose works were divided by 0.78, the median ratio of the liquids' measured tensions to the calculated surface energies. On 46 pairs, changes were 0.73 J/m² off, against 0.84 for predicting none, but changes of substrate alone were no better than predicting none, and Fe, Co and Ni on silica came out about 1 J/m² too low. So the least change is supported only for a change of metal. A single contact angle, fitted to all pairs, does better, at 0.60. Pairs that reacted in the laboratory were left out, though some are allowed here, such as Ti on MgO. The angle was not scored, and the height and the barrier are unchecked. Three pairs that were found later, on Y₂O₃ and BaTiO₃, were missed by 0.4 to 0.6 J/m², and leave those figures nearly as they are. Only 16 of the listed crystals were compared, so the rest are unchecked, as are films of Sb, Bi and compounds.", "properties": {"work of adhesion": {"bar": "missed, with an error in a change of 0.73 J/m² where at most 0.45 was allowed, and 73% of signs right where 80% were needed", "least_change_taken_as_resolved": "0.8 J/m²"}}, "failed": {"a work of adhesion's change between two substrates": "an error in a change of 0.68 J/m², against a bar of 0.45 and 0.60 for predicting no change"}}, "known_limit": "The work to part is the strained film's, while the metal's surface energy is the unstrained one. The contact angle, the cap on the work of adhesion and any interface energy therefore mix the two, and may be biased where the strain changes the film's area by over 5%, as it does in this cell. The size of that bias wasn't calculated.", "caution": "Some of these results are doubtful; see the notes after them.", "work_of_adhesion_J_per_m2": 1.3, "work_to_part_J_per_m2": 1.3, "work_to_part_before_sides_relax_J_per_m2": 1.54, "work_to_part_by_PET_MAD_J_per_m2": 1.01, "given_back_as_sides_relax_J_per_m2": {"film": 0.05, "ceramic": 0.19}, "contact_angle_degrees": 119, "metal_surface_energy_J_per_m2": 2.5, "ceramic_surface_energy_mean_of_both_faces_J_per_m2": 1.86, "first_layer_above_highest_ceramic_atom_angstrom": 1.86, "first_layer_to_nearest_ceramic_atom": {"Pt–O": {"least_angstrom": 2.03, "mean_angstrom": 3.01, "film_atoms": 10, "film_atoms_near_the_least": 2, "near_means_within_angstrom": 0.35}, "Pt–La": {"least_angstrom": 3.07, "mean_angstrom": 3.64, "film_atoms": 10, "film_atoms_near_the_least": 4, "near_means_within_angstrom": 0.35}, "Pt–Al": {"least_angstrom": 2.99, "mean_angstrom": 3.85, "film_atoms": 10, "film_atoms_near_the_least": 2, "near_means_within_angstrom": 0.35}}, "in_the_top_angstrom_of_a_cell_of_the_bare_face": "2 O and 2 La", "area_angstrom2": 70.0, "film_principal_strains": [-0.0358, -0.0578], "angle_as_laid_between_film_shortest_in_plane_bond_and_face_shortest_repeat_degrees": 0.0, "k_mesh": [5, 2, 1], "electron_barrier_with_HSE06_edges_eV": 2.92, "ceramic_HSE06_gap_on_its_mesh_eV": 5.29, "barrier_range_over_the_middle_atoms_eV": 0.36, "barrier_definition": "The bulk's HSE06 conduction edge, lined up on the electrostatic potential at the slab's middle atoms, less the slab's r²SCAN+rVV10 Fermi level. The range is the span of those atoms' line-ups. That span is between single sites of a thin, relaxed slab, and isn't the mean's error. In 173 test designs the innermost atoms alone moved the mean by at most about 0.25 eV.", "bulk_HSE06_and_r2SCAN_edges_seconds_on_16_CPUs": 36, "crystals": ["LaAlO₃ is indexed in R-3c, with a = 5.353 Å, c = 13.077 Å, as DFT relaxed it. It started from the Crystallography Open Database's entry 1521190, which PET-MAD relaxed first."], "structure_relaxed_by_PET_MAD": {"cell_angstrom": [[-2.028, 4.954, 0.0], [-12.102, -4.954, 0.0], [0.0, 0.0, 28.854]], "elements": ["O", "O", "O", "La", "La", "Al", "Al", "O", "O", "O", "O", "O", "O", "La", "La", "Al", "Al", "O", "O", "O", "O", "O", "O", "La", "La", "Al", "Al", "O", "O", "O", "O", "O", "O", "La", "La", "Al", "Al", "O", "O", "O", "O", "O", "O", "La", "La", "Al", "Al", "O", "O", "O", "O", "O", "O", "La", "La", "Al", "Al", "O", "O", "O", "Pt", "Pt", "Pt", "Pt", "Pt", "Pt", "Pt", "Pt", "Pt", "Pt", "Pt", "Pt", "Pt", "Pt", "Pt", "Pt", "Pt", "Pt", "Pt", "Pt", "Pt", "Pt", "Pt", "Pt", "Pt", "Pt", "Pt", "Pt", "Pt", "Pt", "Pt", "Pt", "Pt", "Pt", "Pt", "Pt", "Pt", "Pt", "Pt", "Pt"], "positions_angstrom": [[-9.143, -3.412, 5.501], [-4.887, 3.45, 5.5], [-2.165, 1.704, 6.619], [-9.204, 1.975, 6.414], [-1.154, -0.43, 6.414], [-4.099, -1.662, 6.667], [-12.167, 0.79, 6.666], [-8.427, -0.256, 6.62], [-12.676, -0.862, 6.94], [-5.618, -0.837, 6.94], [-6.52, 1.701, 7.312], [-11.534, -3.302, 7.31], [-11.018, 1.032, 8.05], [-4.028, 1.285, 8.011], [-10.05, -1.262, 8.011], [-1.026, 2.49, 7.869], [-7.066, -0.016, 7.87], [-3.108, -1.03, 8.05], [-7.554, -1.738, 8.636], [-2.582, 3.373, 8.636], [-1.46, 0.888, 8.992], [-8.498, 0.82, 8.993], [-5.961, 0.223, 9.473], [-11.146, -4.558, 9.594], [-7.12, 2.866, 9.595], [-10.082, 1.654, 9.596], [-2.006, -0.817, 9.596], [-12.173, -1.861, 9.473], [-4.518, 2.408, 10.194], [-9.612, -2.408, 10.194], [-10.58, 0.055, 10.482], [-3.473, -0.023, 10.503], [-2.96, 4.341, 11.163], [-7.995, -0.382, 11.019], [-1.979, 2.085, 11.063], [-5.038, 0.843, 11.094], [-11.12, -1.664, 11.077], [-7.145, -2.687, 11.137], [-11.612, -3.382, 11.623], [-6.655, 1.642, 11.632], [-5.546, -0.745, 11.993], [-12.572, -0.902, 11.997], [-10.07, -1.456, 12.684], [-3.071, -1.181, 12.754], [-11.149, 1.196, 12.613], [-14.104, -0.006, 12.754], [-6.052, -2.471, 12.732], [-4.13, 1.517, 12.682], [-8.633, 0.761, 13.279], [-1.509, 0.92, 13.279], [-2.484, 3.372, 13.714], [-7.498, -1.653, 13.641], [-6.764, 2.671, 14.008], [-12.057, -2.098, 14.328], [-6.088, 0.458, 14.235], [-8.983, -0.816, 13.953], [-2.894, 1.689, 14.082], [-10.916, -4.186, 14.017], [-3.772, 0.31, 14.805], [-10.11, -0.915, 15.252], [-17.263, -2.424, 16.838], [-14.894, -1.129, 16.822], [-13.162, 0.986, 17.27], [-10.555, 2.057, 17.304], [-20.009, -2.001, 17.24], [-18.164, 0.08, 16.788], [-15.802, 1.395, 16.686], [-14.197, 3.458, 17.351], [-11.514, 4.576, 17.114], [-21.054, 0.463, 17.193], [-19.303, -0.198, 19.232], [-16.572, -0.503, 18.96], [-14.842, 1.674, 19.349], [-12.309, 2.749, 19.282], [-9.746, 3.715, 19.288], [-18.379, -2.713, 19.344], [-15.571, -2.964, 18.944], [-13.843, -0.796, 19.351], [-11.318, 0.258, 19.268], [-8.797, 1.186, 19.218], [-17.812, -1.007, 21.391], [-15.391, -0.016, 21.391], [-12.97, 0.975, 21.391], [-10.55, 1.966, 21.391], [-20.232, -1.998, 21.391], [-18.826, 1.47, 21.391], [-16.405, 2.461, 21.391], [-13.984, 3.452, 21.391], [-11.564, 4.443, 21.391], [-21.246, 0.479, 21.391], [-19.529, -0.264, 23.354], [-17.108, 0.727, 23.354], [-14.688, 1.718, 23.354], [-12.267, 2.709, 23.354], [-9.847, 3.7, 23.354], [-18.515, -2.741, 23.354], [-16.094, -1.75, 23.354], [-13.674, -0.759, 23.354], [-11.253, 0.232, 23.354], [-8.833, 1.222, 23.354]]}, "structure_relaxed_by_DFT": {"cell_angstrom": [[-2.028, 4.954, 0.0], [-12.102, -4.954, 0.0], [0.0, 0.0, 28.854]], "elements": ["O", "O", "O", "La", "La", "Al", "Al", "O", "O", "O", "O", "O", "O", "La", "La", "Al", "Al", "O", "O", "O", "O", "O", "O", "La", "La", "Al", "Al", "O", "O", "O", "O", "O", "O", "La", "La", "Al", "Al", "O", "O", "O", "O", "O", "O", "La", "La", "Al", "Al", "O", "O", "O", "O", "O", "O", "La", "La", "Al", "Al", "O", "O", "O", "Pt", "Pt", "Pt", "Pt", "Pt", "Pt", "Pt", "Pt", "Pt", "Pt", "Pt", "Pt", "Pt", "Pt", "Pt", "Pt", "Pt", "Pt", "Pt", "Pt", "Pt", "Pt", "Pt", "Pt", "Pt", "Pt", "Pt", "Pt", "Pt", "Pt", "Pt", "Pt", "Pt", "Pt", "Pt", "Pt", "Pt", "Pt", "Pt", "Pt"], "positions_angstrom": [[-9.143, -3.412, 5.501], [-4.887, 3.45, 5.5], [-2.165, 1.704, 6.619], [-9.204, 1.975, 6.414], [-1.154, -0.43, 6.414], [-4.099, -1.662, 6.667], [-12.167, 0.79, 6.666], [-8.427, -0.256, 6.62], [-12.676, -0.862, 6.94], [-5.618, -0.837, 6.94], [-6.52, 1.701, 7.312], [-11.534, -3.302, 7.31], [-11.018, 1.032, 8.05], [-4.028, 1.285, 8.011], [-10.05, -1.262, 8.011], [-1.026, 2.49, 7.869], [-7.066, -0.016, 7.87], [-3.108, -1.03, 8.05], [-7.554, -1.738, 8.636], [-2.582, 3.373, 8.636], [-1.46, 0.888, 8.992], [-8.498, 0.82, 8.993], [-5.961, 0.223, 9.473], [-11.146, -4.558, 9.594], [-7.12, 2.866, 9.595], [-10.082, 1.654, 9.596], [-2.006, -0.817, 9.596], [-12.173, -1.861, 9.473], [-4.518, 2.408, 10.194], [-9.612, -2.408, 10.194], [-10.59, 0.062, 10.508], [-3.472, -0.029, 10.516], [-2.962, 4.335, 11.182], [-8.012, -0.393, 11.01], [-1.983, 2.085, 11.048], [-5.046, 0.844, 11.077], [-11.115, -1.672, 11.074], [-7.143, -2.69, 11.15], [-11.609, -3.389, 11.637], [-6.649, 1.649, 11.637], [-5.549, -0.739, 12.004], [-12.576, -0.928, 12.028], [-10.051, -1.464, 12.672], [-3.065, -1.173, 12.733], [-11.122, 1.185, 12.645], [-14.1, -0.002, 12.758], [-6.04, -2.469, 12.726], [-4.128, 1.521, 12.67], [-8.607, 0.762, 13.278], [-1.51, 0.929, 13.285], [-2.51, 3.385, 13.766], [-7.496, -1.667, 13.651], [-6.75, 2.671, 14.01], [-12.05, -2.1, 14.305], [-6.085, 0.464, 14.198], [-8.971, -0.812, 13.93], [-2.907, 1.689, 14.049], [-10.924, -4.188, 14.033], [-3.777, 0.354, 14.816], [-10.162, -0.834, 15.168], [-17.36, -2.324, 16.843], [-14.893, -1.22, 16.774], [-13.11, 0.931, 17.163], [-10.572, 1.994, 17.231], [-20.104, -1.974, 17.189], [-18.26, 0.176, 16.807], [-15.783, 1.296, 16.734], [-14.175, 3.388, 17.328], [-11.523, 4.512, 17.044], [-21.104, 0.514, 17.206], [-19.34, -0.203, 19.21], [-16.574, -0.534, 18.915], [-14.829, 1.643, 19.323], [-12.298, 2.708, 19.217], [-9.798, 3.713, 19.222], [-18.41, -2.712, 19.318], [-15.57, -2.975, 18.895], [-13.832, -0.814, 19.3], [-11.307, 0.219, 19.207], [-8.826, 1.198, 19.197], [-17.814, -1.015, 21.331], [-15.394, -0.024, 21.331], [-12.973, 0.967, 21.331], [-10.553, 1.958, 21.331], [-20.235, -2.006, 21.331], [-18.828, 1.462, 21.331], [-16.408, 2.453, 21.331], [-13.987, 3.444, 21.331], [-11.567, 4.435, 21.331], [-21.249, 0.472, 21.331], [-19.532, -0.272, 23.294], [-17.111, 0.719, 23.294], [-14.69, 1.71, 23.294], [-12.27, 2.701, 23.294], [-9.85, 3.692, 23.294], [-18.518, -2.749, 23.294], [-16.097, -1.758, 23.294], [-13.676, -0.767, 23.294], [-11.256, 0.224, 23.294], [-8.836, 1.215, 23.294]]}, "notes_on_the_results": {"warnings": ["The first layer's atoms have moved sideways against one another by 0.7 Å in rms, so that layer has turned or rearranged under the rest of the film, and the results are for that structure. In PET-MAD this placing takes 1.01 J/m² to part, against a median of 0.93 for all 16."]}, "run_times": ["search of a film's placings with PET-MAD (100 atoms): 129 s on 16 vCPUs (AMD EPYC).", "r²SCAN+rVV10 relaxation of a slab, 5 runs (40 to 100 atoms): 62 to 383 s each on 16 vCPUs (AMD EPYC).", "r²SCAN+rVV10 levels of a slab (100 atoms): 68 s on 16 vCPUs (AMD EPYC)."]}